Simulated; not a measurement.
{"formula": "Mo2GaC", "space_group": "P6_3/mmc", "property": "phonon-limited electrical resistivity", "method": {"name": "Harmonic phonons and their coupling to the electrons by linear response in r²SCAN, without spin–orbit coupling, and then the Boltzmann equation, whose result our own script scales to the converged plasma energy", "program": "dft", "known_error": "In our tests it gave 0.35 to 1.6 times the measured resistivities of 37 compounds, and typically 0.85 times."}, "notes": ["The mesh of phonons stands for a supercell 12 Å wide. The electrons' smearing of 0.4 eV, with which the phonons were calculated, can hide a weak charge-density wave. For the sums over the Fermi surface, the phonons and their coupling were interpolated onto a much denser mesh.", "The resistivity that is given without an axis is the inverse of the conductivity's mean over directions, the mean free path is a mean too, and the plasma energy a root mean square.", "The wire is a square one along the best of three directions at right angles, whose walls scatter every electron diffusely. Wires in other directions may differ: in our two tests on cubic metals, they gave up to 7% more in NiAl, and about twice as much in ReO₃.", "In our tests on 20 superconductors, λ in r²SCAN was typically 1.5 times the value inferred from experiment."], "caution": "Some of these results are doubtful; see the notes after them.", "values": {"resistivity_300K_microohm_cm": 32, "resistivity_by_axis_300K_microohm_cm": {"a": 25, "c": 74}, "resistivity_rise_300K_percent_per_K": 0.39, "resistivity_77K_microohm_cm": 4.4, "resistivity_of_8nm_wire_along_best_of_three_axes_300K_microohm_cm": 33, "current_weighted_mean_free_path_300K_nm": 3.2, "drude_lifetime_300K_fs": 5.6, "electronic_thermal_conductivity_by_wiedemann_franz_300K_W_per_m_K": 23, "plasma_energy_eV": 5.2, "plasma_energy_by_axis_eV": {"a": 5.9, "c": 3.7}, "root_mean_square_fermi_speed_1e6_m_per_s": 0.5, "states_of_both_spins_at_fermi_level_per_eV_per_atom": 0.55, "electron_phonon_coupling_lambda": 0.86, "transport_electron_phonon_coupling": 0.86, "phonon_energy_below_which_half_of_the_transport_coupling_lies_meV": 19, "phonon_energy_below_which_half_of_the_resistivity_at_77K_lies_meV": 17}, "structure": {"cell": {"a": 3.056, "c": 13.09}, "sites": [["Mo", "4f", "1/3", "2/3", 0.5889], ["Ga", "2c", "1/3", "2/3", 0.25], ["C", "2a", 0, 0, 0]], "relaxed_in": "r²SCAN", "starting_structure": "a calculated one from the Materials Project"}, "ground_state": {"method": "r²SCAN", "program": "dft", "energy_above_hull_meV_per_atom": 46, "magnetic_order": "none"}, "notes_on_the_results": {"notes": ["In μΩ cm, the resistivity is 1207 times the transport coupling, λ_tr, over the square of the plasma energy in eV, times 0.90 for how fully 300 K excites the phonons, and times 0.94 for the rest: the current favours the states that scatter least, and the bands change within kT of the Fermi level. The rise with temperature and the value at 77 K are by Ziman's formula, which at 77 K lay 10 to 80% above the full Boltzmann equation in our tests.", "The mean free path isn't scaled to the converged plasma energy, and its convergence with the mesh for the Fermi surface wasn't checked. With an eighth of the points on the mesh for the Fermi surface, the resistivity comes out 1% lower, and changes by up to 4% along single directions, and the wire's differs by 4%. The full mesh's density of states is within 3% of the converged one. The phonons' own mesh wasn't refined. At q = (0, 0, 0.5) and q = (0.5, 0, 0.5) in the reciprocal axes of the cell that is given, where a distortion would double the primitive cell, the phonons are merely interpolated, so an instability there could be missed."]}, "run_times": {"this_property": ["r²SCAN single point, 2 runs (8 atoms): 6 s (128 k-points) and 10 s (1,024 k-points) on 4 vCPUs (AMD EPYC).", "r²SCAN relaxation (8 atoms, 432 k-points, 4 steps): 11 s on 4 vCPUs (AMD EPYC).", "r²SCAN DFPT electron–phonon coupling with its ground state, Boltzmann resistivity and Eliashberg equations (8 atoms, 432 k-points, 16-point q-mesh, 8,192-point fine k- and q-mesh): 24 min on 60 vCPUs (Intel Xeon).", "Together these used 24 vCPU-hours."]}}